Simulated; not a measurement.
{"material": "amorphous SiO₂/largely crystalline HfO₂ with an oxide layer of 50% Ba and 50% In", "family": "dipole layers between amorphous silica and largely crystalline hafnia", "design": {"dopant": "In", "codopant": "Ba", "share": 50}, "added_cations_1e14_per_cm2": {"Ba": 3.63, "In": 3.63}, "method": "Learned potentials made this structure. NEP89 quenched the two films, and PET-MAD relaxed them, and then, with every mass set to 25 u, melted the middle of the stack at 5000 K, held it at 3200 K for 4.5 ps, cooled it to 1400 K in 9 ps and then to 100 K, and relaxed it. r²SCAN at 500 eV (PAW, Γ point, dipole correction) then relaxed it for up to 12 steps, towards 0.12 eV/Å. Atoms tagged 0 stayed where the potentials put them, and those tagged 2 moved as one body. The undoped stacks' and crystalline oxides' values were calculated beforehand in the DFT code, with the same PAW files. A threshold shift is the vacuum step of a blank, which is the same stack with a layer of HfO₂, less this stack's.", "check_against_measurements": "This method missed its check: for six elements, differences between mean shifts were 0.32 V off, where 0.25 was allowed and predicting no change gives 0.44. That supports a large change's direction, and not its size. The other quantities are unchecked. No measured shift was compared for Ba. No measured shift was compared for In.", "limits": "There is no silicon channel, gate metal or fixed charge, and the layer was put at the interface by hand. The potentials have no explicit long-range electrostatics. PET-MAD's energies favour large dipoles more than r²SCAN's do, so it probably exaggerates differences between layers. The slab's free faces can set its gap. The melt's height is fixed by an assumed volume for each oxide, which the added thickness mostly repeats.", "note": "This is one small glass. Its step scatters from glass to glass by 0.6 to 1.2 V, depending on the layer, so only the mean of many is a prediction. A state's shares are as the DFT code divides it among the atoms, and another division would give other shares.", "zero_of_the_shifts": "The blank only adds HfO₂ to HfO₂, which should shift nothing, yet its vacuum step lies 0.26 ± 0.05 V from that of the stack with no layer, for an unknown cause. So the zero of these shifts is unsure by about that much, and those from the blank were mostly more negative than the measured ones.", "threshold_shift_of_all_cells_V": {"mean": -0.942, "standard_error": 0.076, "cells": 127, "mean_from_the_stack_with_no_layer": -0.672}, "r2SCAN": {"vacuum_step_hafnia_less_silica_eV": -1.819, "slab_gap_eV": 3.172, "highest_filled_state_shares": {"Si": 0.04, "O": 0.95, "Hf": 0.0, "In": 0.01, "Ba": 0.0}, "lowest_empty_state_shares": {"Si": 0.02, "O": 0.54, "Hf": 0.05, "In": 0.37, "Ba": 0.03}, "threshold_shift_V": 0.415, "largest_force_left_eV_per_angstrom": 0.095, "dopants": {"Ba": {"effective_coordination_number": 6.01, "oxygen_bond_angstrom": 2.786, "share_of_its_oxygens_on_Si": 0.38, "share_of_its_oxygens_on_Hf": 0.71}, "In": {"effective_coordination_number": 4.7, "oxygen_bond_angstrom": 2.128, "share_of_its_oxygens_on_Si": 0.47, "share_of_its_oxygens_on_Hf": 0.4}}, "Si_O_Si_bridges": 42, "oxygens_on_one_Si": 12, "O_O_bonds": 0}, "structure_from_the_learned_potentials": {"cell_angstrom": [10.5, 10.5, 29.0], "elements": "Si O Si O O Si Si O Si O O O O Si O Si O O O O Si O Si O O Si Si Si O O O O Si O O Si O O O Si O O O Si O Si O O O O O O O Si Si O O O O O O O Si Si Si O Si O O Si O O O Hf O O O Hf Hf O Hf O O O O O O O O O O Hf O O O Hf O O O Hf O O O O O Hf O O O Hf O Hf O Hf Hf O Hf O O O O O Hf Hf O Hf Hf O O O Hf O Hf Hf O O Hf O O O Hf O Hf Hf In O O O O O O In Ba In O O Ba O Ba Ba O In", "tags": "000011000110111111111010000111101010110101001101010011001110000000001100122111212212122122211111112122112221221221221211122211112212211221222111111111111111111111", "positions_angstrom": [[4.75, 7.036, 8.467], [2.42, 5.132, 5.721], [0.911, 1.338, 5.986], [9.968, 1.146, 5.217], [8.232, 0.533, 12.024], [7.385, 5.7, 9.192], [4.015, 5.354, 6.098], [6.361, 6.863, 8.677], [9.177, 10.267, 5.65], [10.34, 8.002, 9.819], [5.614, 0.212, 11.604], [8.077, 5.046, 7.819], [0.465, 1.962, 11.783], [4.215, 0.668, 10.868], [6.494, 2.545, 11.777], [0.221, 7.97, 11.424], [2.821, 4.363, 10.31], [6.602, 4.418, 9.896], [4.516, 0.865, 9.275], [2.161, 8.814, 9.063], [1.611, 4.612, 9.256], [4.184, 5.686, 7.707], [2.94, 8.462, 10.421], [8.884, 2.545, 7.931], [4.571, 6.675, 5.31], [6.017, 2.934, 6.073], [1.333, 4.062, 6.314], [6.949, 1.059, 11.239], [1.906, 7.727, 11.48], [7.351, 4.734, 12.598], [3.555, 2.014, 11.464], [9.097, 10.41, 7.29], [10.151, 2.536, 10.564], [2.568, 8.235, 5.329], [5.349, 1.67, 14.562], [8.727, 3.839, 6.958], [10.425, 9.483, 11.929], [7.049, 1.1, 9.604], [7.56, 3.459, 5.869], [7.336, 3.877, 11.231], [10.188, 4.301, 6.321], [3.987, 1.826, 16.917], [1.618, 2.688, 5.48], [0.97, 7.788, 8.682], [1.403, 6.205, 8.909], [9.317, 10.161, 12.903], [4.386, 8.223, 7.406], [9.888, 1.125, 9.749], [6.209, 0.022, 7.325], [10.156, 0.549, 13.985], [0.701, 8.116, 7.147], [10.209, 9.089, 5.129], [0.339, 3.818, 9.851], [3.238, 3.631, 11.722], [6.171, 10.5, 5.695], [0.667, 1.459, 7.585], [8.183, 6.32, 10.434], [4.518, 4.435, 12.301], [4.142, 7.453, 9.951], [5.818, 1.536, 5.234], [7.659, 10.104, 5.119], [1.819, 3.884, 7.836], [4.148, 8.184, 5.784], [5.887, 1.155, 8.435], [1.2, 8.951, 5.843], [4.926, 4.071, 5.681], [9.696, 1.158, 8.175], [5.078, 9.391, 5.194], [8.734, 3.173, 10.941], [4.005, 2.207, 15.327], [1.77, 10.483, 5.855], [5.759, 2.565, 7.644], [4.325, 9.604, 17.764], [4.337, 2.503, 23.456], [0.337, 9.507, 21.868], [7.038, 4.199, 15.366], [4.031, 3.84, 15.143], [5.444, 9.473, 19.551], [7.003, 7.753, 22.353], [10.476, 3.286, 14.782], [4.34, 6.002, 23.455], [3.194, 0.754, 23.878], [9.019, 2.751, 19.362], [5.636, 7.752, 23.826], [1.747, 9.563, 18.014], [0.339, 6.005, 21.868], [5.587, 9.506, 21.87], [6.699, 2.664, 18.245], [0.384, 4.253, 23.823], [8.113, 2.503, 22.064], [8.115, 6.003, 22.063], [1.033, 2.152, 13.636], [6.772, 7.763, 20.183], [6.32, 7.028, 13.884], [4.294, 4.272, 19.455], [5.328, 5.953, 19.766], [2.213, 7.932, 15.636], [1.679, 0.725, 20.221], [8.443, 4.253, 23.876], [0.583, 6.129, 19.605], [5.584, 2.504, 21.869], [3.195, 7.754, 23.877], [1.443, 2.12, 18.033], [9.753, 0.427, 19.312], [0.334, 2.502, 21.865], [9.589, 2.502, 23.452], [3.193, 4.254, 23.881], [1.511, 7.76, 20.317], [5.635, 4.252, 23.825], [9.592, 9.502, 23.456], [6.761, 0.79, 20.215], [9.588, 6.002, 23.453], [0.387, 0.754, 23.825], [8.043, 4.329, 18.57], [1.752, 4.253, 22.352], [2.865, 9.504, 22.066], [2.957, 0.716, 18.19], [5.588, 6.003, 21.868], [7.097, 9.569, 18.314], [8.309, 1.095, 16.549], [1.171, 4.242, 20.08], [8.446, 0.755, 23.88], [4.339, 9.504, 23.454], [7.002, 0.753, 22.354], [4.329, 7.636, 19.373], [0.595, 9.481, 19.685], [8.022, 7.624, 18.494], [9.902, 8.221, 18.677], [2.862, 2.504, 22.067], [2.866, 6.002, 22.066], [5.406, 2.643, 19.778], [5.635, 0.755, 23.827], [1.752, 0.753, 22.351], [3.167, 7.818, 17.332], [8.469, 9.039, 13.706], [8.114, 9.504, 22.072], [1.754, 7.753, 22.352], [7.96, 7.622, 16.52], [8.445, 7.75, 23.879], [0.386, 7.755, 23.824], [7.001, 4.253, 22.352], [6.756, 4.287, 20.305], [7.996, 1.006, 18.545], [0.421, 2.336, 19.711], [6.542, 6.209, 15.829], [10.022, 6.934, 12.415], [4.616, 6.868, 16.35], [9.087, 5.92, 19.334], [2.101, 3.745, 12.864], [9.356, 4.327, 17.137], [4.313, 0.88, 19.653], [8.703, 2.968, 15.708], [1.761, 4.207, 16.607], [7.944, 6.802, 12.526], [2.6, 1.574, 14.765], [1.798, 6.376, 18.043], [3.532, 6.534, 13.737], [6.664, 5.906, 18.179], [6.474, 9.795, 15.275], [10.424, 8.958, 15.79], [3.332, 9.843, 11.146], [5.797, 3.64, 13.747]]}, "structure_after_r2SCAN": {"cell_angstrom": [10.5, 10.5, 29.0], "elements": "Si O Si O O Si Si O Si O O O O Si O Si O O O O Si O Si O O Si Si Si O O O O Si O O Si O O O Si O O O Si O Si O O O O O O O Si Si O O O O O O O Si Si Si O Si O O Si O O O Hf O O O Hf Hf O Hf O O O O O O O O O O Hf O O O Hf O O O Hf O O O O O Hf O O O Hf O Hf O Hf Hf O Hf O O O O O Hf Hf O Hf Hf O O O Hf O Hf Hf O O Hf O O O Hf O Hf Hf In O O O O O O In Ba In O O Ba O Ba Ba O In", "tags": "000011000110111111111010000111101010110101001101010011001110000000001100122111212212122122211111112122112221221221221211122211112212211221222111111111111111111111", "positions_angstrom": [[4.75, 7.036, 8.467], [2.42, 5.132, 5.721], [0.911, 1.338, 5.986], [9.968, 1.146, 5.217], [8.26, 0.512, 11.968], [7.409, 5.711, 9.184], [4.015, 5.354, 6.098], [6.361, 6.863, 8.677], [9.177, 10.267, 5.65], [10.338, 7.983, 9.812], [5.635, 0.224, 11.607], [8.077, 5.046, 7.819], [0.723, 1.954, 11.637], [4.236, 0.673, 10.866], [6.572, 2.548, 11.797], [0.243, 7.96, 11.406], [2.817, 4.359, 10.29], [6.738, 4.385, 9.917], [4.521, 0.842, 9.272], [2.146, 8.838, 9.063], [1.612, 4.624, 9.241], [4.184, 5.686, 7.707], [2.944, 8.484, 10.404], [8.884, 2.545, 7.931], [4.571, 6.675, 5.31], [6.017, 2.934, 6.073], [1.333, 4.062, 6.314], [6.97, 1.062, 11.222], [1.922, 7.729, 11.457], [7.427, 4.763, 12.601], [3.614, 2.032, 11.469], [9.097, 10.41, 7.29], [10.237, 2.535, 10.548], [2.568, 8.235, 5.329], [5.37, 1.73, 14.566], [8.727, 3.839, 6.958], [10.467, 9.483, 11.875], [7.053, 1.123, 9.595], [7.56, 3.459, 5.869], [7.454, 3.863, 11.265], [10.188, 4.301, 6.321], [4.053, 2.054, 16.963], [1.618, 2.688, 5.48], [0.97, 7.788, 8.682], [1.43, 6.217, 8.901], [9.359, 10.169, 12.835], [4.386, 8.223, 7.406], [9.878, 1.137, 9.75], [6.209, 0.022, 7.325], [10.218, 0.579, 13.877], [0.701, 8.116, 7.147], [10.209, 9.089, 5.129], [0.31, 3.859, 9.808], [3.29, 3.652, 11.69], [6.171, 10.5, 5.695], [0.667, 1.459, 7.585], [8.207, 6.384, 10.4], [4.587, 4.459, 12.213], [4.143, 7.471, 9.945], [5.818, 1.536, 5.234], [7.659, 10.104, 5.119], [1.819, 3.884, 7.836], [4.148, 8.184, 5.784], [5.887, 1.155, 8.435], [1.2, 8.951, 5.843], [4.926, 4.071, 5.681], [9.696, 1.158, 8.175], [5.078, 9.391, 5.194], [8.87, 3.149, 11.118], [4.072, 2.333, 15.35], [1.77, 10.483, 5.855], [5.759, 2.565, 7.644], [4.296, 9.709, 17.527], [4.314, 2.563, 23.201], [0.314, 9.566, 21.613], [7.076, 4.24, 15.32], [4.116, 3.952, 15.079], [5.424, 9.543, 19.312], [6.98, 7.813, 22.098], [10.482, 3.332, 14.53], [4.317, 6.062, 23.2], [3.171, 0.814, 23.623], [8.978, 2.818, 19.136], [5.613, 7.811, 23.57], [1.723, 9.619, 17.786], [0.316, 6.065, 21.612], [5.565, 9.565, 21.614], [6.697, 2.701, 17.989], [0.361, 4.313, 23.567], [8.09, 2.563, 21.809], [8.093, 6.063, 21.807], [1.124, 2.147, 13.54], [6.752, 7.814, 19.948], [6.308, 7.099, 13.737], [4.272, 4.342, 19.243], [5.31, 6.01, 19.526], [2.214, 7.987, 15.41], [1.676, 0.791, 19.955], [8.421, 4.313, 23.62], [0.554, 6.182, 19.36], [5.562, 2.564, 21.614], [3.172, 7.814, 23.622], [1.383, 2.167, 17.78], [9.736, 0.504, 19.132], [0.311, 2.562, 21.61], [9.566, 2.562, 23.197], [3.17, 4.314, 23.625], [1.479, 7.817, 20.07], [5.612, 4.312, 23.57], [9.569, 9.562, 23.201], [6.745, 0.846, 19.967], [9.565, 6.062, 23.198], [0.364, 0.814, 23.57], [8.017, 4.37, 18.271], [1.729, 4.313, 22.097], [2.842, 9.564, 21.81], [2.918, 0.787, 18.026], [5.565, 6.062, 21.613], [7.073, 9.619, 18.066], [8.338, 1.113, 16.337], [1.151, 4.305, 19.827], [8.423, 0.815, 23.625], [4.316, 9.563, 23.199], [6.979, 0.813, 22.099], [4.317, 7.708, 19.142], [0.569, 9.539, 19.449], [8.003, 7.675, 18.276], [9.865, 8.304, 18.448], [2.84, 2.564, 21.812], [2.843, 6.062, 21.81], [5.375, 2.697, 19.496], [5.612, 0.815, 23.572], [1.729, 0.812, 22.095], [3.136, 7.909, 17.114], [8.514, 9.048, 13.636], [8.091, 9.564, 21.816], [1.731, 7.813, 22.096], [7.978, 7.63, 16.313], [8.422, 7.81, 23.624], [0.363, 7.814, 23.568], [6.978, 4.313, 22.096], [6.743, 4.34, 20.035], [7.992, 1.062, 18.326], [0.38, 2.405, 19.456], [6.508, 6.248, 15.662], [10.051, 6.931, 12.405], [4.616, 6.978, 16.183], [9.064, 5.966, 19.058], [2.186, 3.786, 12.863], [9.454, 4.301, 16.951], [4.289, 0.91, 19.489], [8.751, 2.976, 15.499], [1.726, 4.292, 16.363], [7.966, 6.84, 12.463], [2.638, 1.7, 14.836], [1.756, 6.454, 17.8], [3.563, 6.574, 13.599], [6.638, 5.958, 17.936], [6.457, 9.806, 15.147], [10.385, 8.936, 15.657], [3.348, 9.85, 11.153], [5.83, 3.673, 13.693]]}, "run_times": ["melt and quench of 2 cells with the learned potential PET-MAD, 64 runs (162 atoms): 2,210 to 11,181 s each on 4 vCPUs (AMD EPYC, Intel Xeon).", "r²SCAN relaxation, 127 runs (162 atoms): 112 to 1,257 s each on 16 vCPUs (AMD EPYC, Intel Xeon).", "HSE06 single point, 4 runs (162 atoms): 539 to 985 s each on 16 vCPUs (AMD EPYC, Intel Xeon)."]}